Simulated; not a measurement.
{"formula": "Mn", "space_group": "I-43m", "property": "phonon-limited electrical resistivity", "method": {"name": "An attempt at harmonic phonons and their coupling to each spin's electrons by linear response in PBEsol, without spin–orbit coupling, and then at the Boltzmann equation with the spins held as they came out, whose result our own script scales to the converged plasma energies", "program": "dft"}, "notes": ["Magnons and disorder of the spins are left out. They add to the resistivity and mix the two spins' currents, the more so the nearer the ordering temperature is, which isn't calculated here.", "These numbers are for spins that are held in order, which can itself make directions differ. If the real crystal orders only below 300 K, or not at all, then at 300 K its current isn't polarised, and any disordered moments may scatter more than the phonons do.", "It's in PBEsol since the DFT code's linear response in r²SCAN doesn't take magnets.", "The remaining notes are on the crystal's structure and ground state.", "A real form can lie above another if it is made at high pressure or temperature. DFT can also misrank two forms, as r²SCAN puts rutile above anatase, and hcp Co above bcc.", "r²SCAN can give a metal moments that are too large, or that the real one lacks, and can choose the wrong order.", "r²SCAN's large moments on Mn made several metals' volumes over 5% too large in our tests."], "caution": "Some of these results are doubtful; see the notes after them.", "values": {"resistivity_300K_microohm_cm": null}, "structure": {"cell": {"a": 9.396}, "sites": [["Mn", "2a", 0, 0, 0], ["Mn", "8c", 0.1697, 0.1697, 0.1697], ["Mn", "24g", 0.0966, 0.0966, 0.7104], ["Mn", "24g", 0.1417, 0.1417, 0.4574]], "relaxed_in": "r²SCAN", "starting_structure": "a measured one from the Crystallography Open Database"}, "measured": ["The measured Néel temperature is 95 K (quoted by Di Marco et al., arXiv:0809.4921, 2008).", "The measured resistivity is 144 μΩ cm, at room temperature, by critical evaluation of published data, on polycrystals (assessed by Desai et al., Journal of Physical and Chemical Reference Data, 1984).", "A measured resistivity includes scattering by defects, and in a magnet by spins."], "ground_state": {"method": "r²SCAN", "program": "dft", "energy_above_hull_meV_per_atom": 119, "magnetic_order": "ferrimagnetic"}, "notes_on_the_results": {"notes": ["No value is given. PBEsol loses or turns 94% of its moments, so the response would be of another state than the ground state's. Either state may be the real one.", "It is a semimetal or a poor metal, with a plasma energy of 1.34 eV and 0.92 states per eV per atom in PBEsol for both spins together, whose few or slow carriers depend too much on the functional and the mesh. The run's numbers follow all the same. They may be far off.", "The DFT code relaxed the crystal again in PBEsol, starting from the ground state's magnetic order, where its volume is 26.3% smaller and its atoms move by up to 0.21 Å. The moments within its atoms' spheres are 88% below the ground state's, and its net moment is 0.06 μB per formula unit, against the ground state's 0.37. Linear response gave its harmonic phonons and their coupling to each spin's electrons, on a mesh that stands for a supercell 15 Å wide.", "With the spins held as they came out, the Boltzmann equation gives a perfect crystal 313 μΩ cm from phonons at 300 K. The mean free path, weighted by the current, is 1.29 nm. That is so short that a real crystal's resistivity would begin to saturate.", "Carriers, in PBEsol: those of the majority spin have a plasma energy of 0.87 eV and 0.21 states per eV per atom, with λ = 0.25 and λ_tr = 0.26. Those of the minority have a plasma energy of 1.03 eV and 0.71 states per eV per atom, with λ = 1.04 and λ_tr = 1.05. λ_tr counts each collision by how much it turns the current.", "By Ziman's formula, each spin's conductivity goes as its plasma energy squared over λ_tr. If only phonons scatter, and no collision flips a spin, the current's spin polarisation is then +49%.", "By Drude's formula, the resistivity is scaled from the plasma energies on the Fermi surface's mesh to the converged ones. On half as many points along each axis of that mesh, it differs by 10%. For a spin that carries much of the current, the density of states on the mesh for the Fermi surface is 9% below the converged one, so λ is probably about as much too low. The phonons' own mesh wasn't refined.", "The remaining notes are on the crystal's structure and ground state.", "Its volume ends 17% larger than in the measured structure from which it began, which is beyond the usual error.", "Another structure of this formula, in space group Im-3m, lies 119 meV per atom below the crystal."], "on_the_method": {"known_error": "It leaves out magnons and disorder of the spins, and in our tests it gave 0.24 to 0.79 times the measured resistivities of seven magnets that are ordered at 300 K, and Fe's current a polarisation of 21%, against 77% measured in a film (arXiv:2412.20531). Those runs had passed the checks that this one failed."}}, "run_times": {"this_property": ["PBEsol single point (29 atoms, 3×3×3 k-mesh, spin-polarised): 29 s on 4 vCPUs (AMD EPYC).", "PBEsol single point (29 atoms, 7×7×7 k-mesh, spin-polarised): 28 s on 16 vCPUs (AMD EPYC).", "PBEsol relaxation, 2 runs (29 atoms, 5×5×5 k-mesh, spin-polarised): 19 s (2 steps) and 74 s (9 steps) on 16 vCPUs.", "PBEsol DFPT electron–phonon coupling with its ground state and Boltzmann resistivity (29 atoms, 4×4×4 k-mesh, 2×2×2 q-mesh, 12×12×12 fine k- and q-mesh, spin-polarised): 19 h on 60 vCPUs (Intel Xeon).", "Together these used 1124 vCPU-hours."]}}